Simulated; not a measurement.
{"formula": "NiPt15Zn4", "space_group": "P4/mmm", "property": "magnetic ground state among collinear orders", "method": {"name": "r²SCAN", "program": "dft", "known_error": "On metals of V to Ni other than oxides and halides in our tests, it told rightly whether a magnet has a net moment or is an antiferromagnet in 82 of 96, made strong magnets' net moments 14% too large on average, and gave moments to 13 of 22 that have no magnetic order. Its competing phases and elements may have used any of our builds. Put on one zero, their energies agreed within 0.13 meV per atom in nine of ten, but about one magnetic run in fifty ended in another state."}, "notes": ["The moments are spins alone, and a site's is that within a sphere whose radius is about 0.4 of its atom's shortest bond.", "The values with spin–orbit coupling rest on a further run, with no atom moved and the spins started along c. All the others leave it out.", "Plain r²SCAN's moments in the antiferromagnetic metals that we tested were about right where the measured ones are large, but 1 to 2 μB too high where those are about 2 μB or less. Plain r²SCAN also gives moments, small or large, to many metals that have no magnetic order."], "caution": "Some of these results are doubtful; see the notes after them.", "values": {"magnetic_order": "antiferromagnetic", "kind_of_order_is_decided_in_this_method": true, "net_moment_μB_per_formula_unit": 0.0, "site_moments_μB": {"Ni": [0.98, -0.98]}, "with_spin_orbit": {"sizes_of_spin_moments_μB": {"Ni": 0.94}}, "without_it_on_the_same_k_points": {"sizes_of_spin_moments_μB": {"Ni": 0.96}}, "list_of_orders": [{"order": "the ground state's order (spins opposed in all of the Ni–Ni pairs at 3.88 Å and all at 19.48 Å)", "energy_meV_per_magnetic_atom": -66}, {"order": "spins opposed in all of the Ni–Ni pairs at 3.88 Å and none at 19.48 Å", "energy_meV_per_magnetic_atom": -55}, {"order": "spins opposed in half of the Ni–Ni pairs at 3.88 Å and none at 19.48 Å", "energy_meV_per_magnetic_atom": -39}, {"order": "spins opposed in half of the Ni–Ni pairs at 3.88 Å and all at 19.48 Å", "energy_meV_per_magnetic_atom": -29}, {"order": "parallel spins", "energy_meV_per_magnetic_atom": 0}]}, "structure": {"cell": {"a": 3.887, "c": 19.424}, "sites": [["Ni", "1a", 0, 0, 0], ["Pt", "1c", 0.5, 0.5, 0], ["Pt", "2e", 0, 0.5, 0.5], ["Pt", "2h", 0.5, 0.5, 0.1981], ["Pt", "2h", 0.5, 0.5, 0.3992], ["Pt", "4i", 0, 0.5, 0.0978], ["Pt", "4i", 0, 0.5, 0.2989], ["Zn", "2g", 0, 0, 0.1992], ["Zn", "2g", 0, 0, 0.3997]], "relaxed_in": "r²SCAN", "starting_structure": "a calculated one from the Alexandria database"}, "ground_state": {"method": "r²SCAN", "program": "dft", "energy_above_hull_meV_per_atom": 2}, "notes_on_the_results": {"notes": ["By their coarse meshes of k-points, the list's energies can be several meV off.", "Spins are opposed in all of the Ni–Ni pairs at 3.89 Å and in none at 5.50 Å. The spins form alternating (111) layers, 2.7 Å apart.", "This is the lowest state found from seven collinear starts. The list's distances and energies, per Ni, are from rougher runs with fewer k-points, on the structure relaxed from parallel spins. With the two compared states relaxed and with the full k-points, this state lies 48 meV per Ni below parallel spins. The list leaves out further states, from +1.8 up."]}}